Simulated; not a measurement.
{"formula": "Cs3V2Cl9", "space_group": "P6_3/mmc", "property": "lattice thermal conductivity", "of": {"temperature_K": 600}, "method": {"name": "the phonons' Boltzmann equation with three-phonon, four-phonon and isotope scattering but none by spins, and wave-like tunnelling between branches, on forces from r²SCAN+U+rVV10", "program": "The DFT code, phono3py 4.13 and FourPhonon 1.3, with our own scripts for the force constants", "known_error": "In our tests near 300 K, some in PBEsol, crystals that were too anharmonic for this method or had imaginary modes came out at 0.3 to 4 times the measured value."}, "notes": ["The crystal is taken as perfectly ordered, and any mixing of its elements on one kind of site, as in a solid solution, would usually lower the conductivity, and greatly if their masses differ widely.", "The forces are those of the antiferromagnetic state that was calculated, at 0 K. Heat that the spins carry is left out, and so is their scattering of phonons. That scattering would lower the lattice's part, above all where the spins are disordered. In our test at 300 K, MnF₂, MnO and MnTe, and NiO and Fe₂O₃ with a U, came out at 0.7 to 1.4 times their measured conductivities, but Cr₂O₃ at 3.4 times.", "An element's sites are numbered in the order in which the structure lists them.", "Wavevectors q are in the reciprocal axes of the conventional cell.", "The remaining notes are on the crystal's structure and ground state.", "In our tests on five chlorides and bromides, the gap in r²SCAN with a U was up to 1.5 eV too narrow.", "r²SCAN+U+rVV10 can choose the wrong magnetic order, or give one to a crystal that really has none."], "caution": "Some of these results are doubtful; see the notes after them.", "structure": {"cell": {"a": 7.19, "c": 17.747}, "sites": [["Cs", "2b", 0, 0, 0.25], ["Cs", "4f", "1/3", "2/3", 0.0799], ["V", "4f", "1/3", "2/3", 0.6569], ["Cl", "6h", 0.5152, 0.0304, 0.25], ["Cl", "12k", 0.1748, 0.3496, 0.5899]], "relaxed_in": "r²SCAN+U+rVV10 (U = 1 eV on V)", "starting_structure": "a calculated one from the Materials Project"}, "values": {"conductivity_W_per_m_K": null}, "ground_state": {"method": "r²SCAN+U+rVV10", "program": "dft", "energy_above_hull_meV_per_atom": 0, "magnetic_order": "antiferromagnetic", "kind_of_order_is_decided_in_this_method": false}, "notes_on_the_results": {"notes": ["Those differ slightly, which adds to the error of any difference between the runs, and can by itself fail a check.", "The conductivity isn't settled, since in displacements as large as thermal motion's at 600 K the cubic forces are 35.9% of the harmonic ones, and we trust force constants of the lattice at rest only up to 30%. The fitted force constants give no imaginary phonon.", "Its phonons' widths are on average 12.5% of their frequencies, where we trust this perturbation theory only up to 8%. Without four-phonon scattering, whose calculated rates are unsure once they are so high, the mean width would be 7.6%. The solution itself came to 0.38 W/(m K), as a mean over directions. That and the figures below may be far off, and count as no values. In our tests, crystals that were too anharmonic mostly came out at 0.4 to 0.9 times their measured conductivities, but CuI at 4 times. The force constants were fitted to the forces in 46 randomly displaced supercells, with Born charges found by perturbation theory with PBEsol+U, on the crystal as relaxed in that, with a U of 2.4 eV on V.", "By direction, the solution came to 0.38 W/(m K) in the plane of a and b, and 0.39 along c.", "The heat capacity is 1.44 MJ/(m³ K). In displacements as large as classical thermal motion's, the cubic forces are 36% of the harmonic ones. The strongest bonds set that figure, which says little of a loosely held atom. Over all the modes, most of which carry little heat, the phonons' widths are on average 12.5% of their frequencies, and would be 7.6% without four-phonon scattering. Four-phonon collisions make 19% of the scattering of those that carry the heat.", "Half of the heat is carried by phonons below 24 cm⁻¹, and nine tenths below 57, in a spectrum that reaches 367 and whose widest gap runs from 269 to 314. Half is carried by free paths of over 6.3 nm, in modes that hold 0.65% of the heat capacity. Half is carried by phonons that are faster than 1.5 km/s, and half by those that live longer than 3.3 ps. These medians follow whichever modes still carry the heat, so more scattering can raise them.", "By frequency, in steps of 20 cm⁻¹ from zero, the shares of the heat are 43, 37, 10, 4, 1 and 0%, with 5% above 120. By branch, counted from the lowest at each wavevector, the first 6 carry 19, 21, 17, 7, 16 and 3%, and the other 78 together 17%.", "These are the 8 modes with the largest shares of the heat on this mesh of 243 wavevectors, each with its number of equivalent wavevectors, its frequency, speed and lifetime, and their joint share: branch 3 at q = (1/9, 0, 0), ×6, 18 cm⁻¹, 2.9 km/s, 12 ps, 10.8%; branch 2 at q = (1/9, 0, 1/3), ×12, 16 cm⁻¹, 1.8 km/s, 9.7 ps, 6.0%; branch 5 at q = (1/9, 0, 1/3), ×12, 24 cm⁻¹, 2.5 km/s, 4.0 ps, 4.8%; branch 1 at q = (1/9, 0, 0), ×6, 8 cm⁻¹, 1.4 km/s, 24 ps, 4.6%; branch 1 at q = (1/9, 0, 1/3), ×12, 13 cm⁻¹, 1.5 km/s, 8.6 ps, 3.9%; branch 2 at q = (1/9, 0, 0), ×6, 9 cm⁻¹, 1.6 km/s, 16 ps, 3.8%; branch 5 at q = (0, 0, 1/3), ×2, 19 cm⁻¹, 2.9 km/s, 8.3 ps, 3.0%; branch 5 at q = (1/9, 1/9, 1/3), ×12, 33 cm⁻¹, 2.4 km/s, 2.7 ps, 2.4%. The modes nearest Γ also stand for the longer waves that the mesh misses, so their shares, and those of the lowest frequencies, depend on the mesh. The four-phonon rates are sampled at random, so the lifetime and share of a mode that is scattered mostly that way can be far off.", "It would be 16% higher without four-phonon scattering, the same with one isotope of each element, and 1% lower by relaxation times, which treat every collision as resisting the flow. Tunnelling between modes gives 43% of it, or 0.17 W/(m K), which is left out of the shares of the heat above. Our own correction for the longest sound waves, which phono3py's mesh samples poorly, gives 9% of the conductivity. In grains of 100 nm, whose walls scatter every phonon, it is 0.36 W/(m K), or 95% as much. That includes 0.17 W/(m K) of tunnelling, which was calculated again with the walls' scattering added to the modes' widths. Of the heat in those grains, tunnelling aside, half is carried below 25 cm⁻¹ and nine tenths below 61, and the lowest three branches carry 54%. With tunnelling, the conductivity within such a grain is 0.35 W/(m K) along a, 0.35 along b and 0.37 along c. Tunnelling isn't calculated again for the mean values without four-phonon scattering and with one isotope of each element, but is held at 0.17 W/(m K).", "By the fitted force constants, the lowest optical mode at Γ is 23 cm⁻¹, moving the atoms mostly perpendicular to c, with 46% of its kinetic energy on Cs (23% on Cs1 and 23% on Cs2), 39% on Cl (22% on Cl2 and 17% on Cl1) and 15% on V; and the lowest mode of the waves that double the cell, at A, is 13 cm⁻¹, moving the atoms mostly perpendicular to c, with 49% of its kinetic energy on Cs (33% on Cs2 and 16% on Cs1), 38% on Cl (25% on Cl2 and 13% on Cl1) and 12% on V. Under 40 cm⁻¹ the fit can be off by tens of cm⁻¹, and can hide a weak instability. A mode can be low because its atoms are heavy, so these shares needn't show which atom is held most loosely.", "At 600 K its phonons are strongly damped. Heat then also shifts their frequencies, which is left out, and can change the value by a third or more.", "A separate calculation of its harmonic spectrum, by frozen waves, found no imaginary mode at its own wavevectors.", "The remaining notes are on the crystal's structure and ground state.", "The magnetic order is undecided, since the lowest states are too close to rank with confidence.", "The gap depends on the order: in r²SCAN+U+rVV10 and on the same k-points, another state, with a net moment of 4.0 μB per formula unit, has a gap that is 0.28 eV narrower."]}, "run_times": {"this_property": ["Drawing of randomly displaced supercells: 2 s on 4 vCPUs (AMD EPYC).", "r²SCAN+U+rVV10 single point, 43 runs (spin-polarised): from 1.8 min (84 atoms, 3 k-points) to 20 min (140 atoms, 2×2×2 k-mesh) on 16 vCPUs (AMD EPYC), summing to 5.1 h.", "r²SCAN+U+rVV10 single point (84 atoms, 3 k-points, spin-polarised): 67 min on 16 vCPUs (AMD EPYC).", "r²SCAN+U+rVV10 single point, 6 runs (spin-polarised): from 46 min (112 atoms, 4 k-points) to 1.9 h (140 atoms, 3 k-points) on 32 vCPUs, summing to 8.1 h.", "r²SCAN+U+rVV10 single point, with its SCF unconverged (84 atoms, 16 k-points, spin-polarised): 34 min on 32 vCPUs (AMD EPYC).", "r²SCAN+U+rVV10 single point, with its SCF unconverged, 5 runs (spin-polarised): from 42 min (112 atoms, 3 k-points) to 81 min (140 atoms, 3 k-points) on 16 vCPUs (AMD EPYC), summing to 5.0 h.", "PBEsol+U single point (28 atoms, 32 k-points, spin-polarised): 48 s on 4 vCPUs (AMD EPYC).", "PBEsol+U search for the lowest filling of the orbitals (28 atoms, 4 k-points, spin-polarised, light settings): 80 s on 4 vCPUs (AMD EPYC).", "PBEsol+U single point (28 atoms, 32 k-points, spin-polarised): 33 s on 4 vCPUs (AMD EPYC).", "PBEsol+U single point (28 atoms, 50 k-points, spin-polarised): 17 s on 16 vCPUs (AMD EPYC).", "PBEsol+U relaxation (28 atoms, 32 k-points, spin-polarised, 6 steps): 22 s on 16 vCPUs (AMD EPYC).", "PBEsol+U single point with band energies, 2 runs (28 atoms, 50 k-points, spin-polarised): 26 s (bands at 33 k-points) and 29 s (bands at 26 k-points) on 16 vCPUs (AMD EPYC).", "PBEsol+U DFPT permittivity and Born charges with their ground state (28 atoms, 32 k-points, 32-point k-mesh for the field's response in a reduced basis, spin-polarised): 7.4 min on 16 vCPUs (AMD EPYC).", "phono3py and FourPhonon, phonon Boltzmann transport with three-phonon scattering and randomly sampled four-phonon processes, after a fit of force constants to given forces (28 atoms, 243 three-phonon q-points): 4.5 min on 16 vCPUs (AMD EPYC).", "Together these used 462 vCPU-hours."]}}